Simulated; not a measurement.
{"material": "amorphous Si₁₅Sb₉Te₇₆", "nominal_atomic_percent": {"Sb": 9.0, "Si": 15.0, "Te": 76.0}, "how_its_cells_were_made": "A learned potential (a NEP) cooled 6 melts of about 100 atoms (starting temperature 1200 K) at 0.7 K/ps, under 0.3 GPa, and another, PET-MAD, annealed them. VASP, in r²SCAN+rVV10 without spin, then relaxed each glass's atoms and volume at 0 K. The melts were cooled under a load, which was chosen to bring six trial glasses near their measured densities. So fast a quench leaves more disorder than a real glass has, and the composition may really crystallise or unmix.", "cells": 6, "density": {"method": "The volume that VASP's r²SCAN+rVV10 gave after the learned potential's quench.", "known_error": "It was about 4% under the measured density in 32 chalcogenide glasses and films.", "g_per_cm3": 5.12}, "thermal_conductivity": {"method": "Calculated by the harmonic theory of Allen and Feldman, in r²SCAN+rVV10 without spin, by our plane-wave PAW DFT code. That relaxed each cell's atoms again at its volume, to 0.003 eV/Å, and found its force constants by perturbation theory, at 300 eV and Γ. They were interpolated to 4×4×4 wavevectors, with the long-ranged forces of the Born charges. Those forces are left out in cells 2, 4 and 5, and the levels there are smeared by 0.05 eV. A mode's diffusivity sums its couplings to the others by the heat flux, and we gave that sum's delta function a Gaussian's standard deviation of 0.28 to 0.3 meV, which is four spacings of the lower half of the modes. The modes have Bose–Einstein statistics, and the structure is frozen at every temperature. Anharmonicity, the long free paths of sound waves, any electrons' heat and a film's interfaces are left out.", "known_error": "It usually reads low, and it failed its check on changes. For about 35 chalcogenide glasses and films at room temperature, it gave a median of about 0.75 of the measured value, and 0.6 to 1.15 for eight in ten. Most bulk selenides read about 0.7, as did Ge₂Sb₂Te₅, the best-measured film, while one laboratory's films and two Te-rich glasses mostly read high. It followed the changes among bulk Ge–Ga–Se glasses, but among like tellurides it did worse than assuming none. Other temperatures are unchecked, and many such glasses soften or crystallise below 600 K.", "numerical_tests": "In tests on about ten chalcogenide cells, another k-point moved the value at 300 K by up to 4%, and the recommended 500 eV by about 1% at most. Leaving out the Born charges' forces lowered it by 2 to 6%. VASP's force constants, with our own sum, gave 7% more in one cell. Twice the atoms moved GeSe₂'s by −1 ± 3%.", "cautions": ["Some of these results are doubtful; see the notes after them."], "at_300_k_w_per_m_k": 0.117, "its_standard_error_over_the_cells": 0.003, "by_cell_at_300_k_w_per_m_k": {"1": 0.113, "2": 0.124, "3": 0.107, "4": 0.115, "5": 0.127, "6": 0.114}, "thermal_diffusivity_at_300_k_mm2_per_s": 0.107, "by_temperature_w_per_m_k": {"100 K": 0.11, "150 K": 0.114, "200 K": 0.115, "250 K": 0.116, "300 K": 0.117, "400 K": 0.117, "500 K": 0.117, "600 K": 0.117}, "notes_on_the_results": {"cautions": ["In cells 4 and 5, some interpolated modes away from Γ are imaginary, and are left out.", "Cell 4: Its response to a field was very uneven, or off by over 10% by the program's estimate, so it was run again without the field."]}}, "minimum_thermal_conductivity": {"method": "Cahill and Pohl's formula, for comparison, with the speeds of sound from Voigt's averages of VASP's r²SCAN+rVV10 elastic constants. For those a learned potential proposed how the ions follow a strain.", "known_error": "It reads high. For about 35 chalcogenides, the value at 300 K was a median 1.3 times the measured one, and 1.1 to 2.1 for eight in ten. Such cells' Young's moduli average about 14% under the measured ones, so the speeds are probably a little low.", "longitudinal_and_transverse_speeds_km_per_s": [2.12, 1.15], "at_300_k_w_per_m_k": 0.22, "at_high_temperature_w_per_m_k": 0.22}, "thermodynamics": {"method": "Our harmonic sums over the same r²SCAN+rVV10 modes of our DFT code, at constant volume.", "known_error": "They weren't checked against measurements. They leave out anharmonicity, expansion, the glass transition and the configurational entropy.", "heat_capacity_j_per_g_k": {"100 K": 0.17, "150 K": 0.191, "200 K": 0.202, "250 K": 0.209, "300 K": 0.212, "400 K": 0.217, "500 K": 0.219, "600 K": 0.22}, "vibrational_entropy_at_300_k_j_per_k_and_mole_of_atoms": 47.0, "zero_point_energy_mev_per_atom": 22.9}, "vibrations": {"method": "Our sums over the same harmonic r²SCAN+rVV10 modes and Allen–Feldman diffusivities of our DFT code, with the cells pooled. A participation ratio is 1 where all atoms share a mode's energy equally.", "known_error": "They weren't checked against measurements. In four cells of various glasses, VASP's wavenumbers agreed within about 5 cm⁻¹ (root mean square). So small a cell describes the lowest band poorly, and overstates a localised mode's participation ratio.", "columns": ["per cent of the modes", "their mean diffusivity in mm²/s", "per cent of the conductivity at 300 K", "their mean participation ratio at Γ", "per cent of the infrared intensity at Γ, by the Born charges of cells 1, 3 and 6"], "by_wavenumber_per_cm": {"0 to 50": [24.3, 0.248, 58.8, 0.43, 6.0], "50 to 100": [33.1, 0.105, 33.7, 0.37, 15.7], "100 to 150": [17.0, 0.033, 5.3, 0.16, 20.4], "150 to 200": [10.7, 0.014, 1.4, 0.09, 6.3], "200 to 250": [0.7, 0.0, 0.0, 0.04, 0.5], "250 to 300": [0.9, 0.002, 0.0, 0.02, 3.2], "300 to 350": [6.9, 0.009, 0.5, 0.04, 30.9], "350 to 400": [5.7, 0.007, 0.3, 0.04, 16.7], "400 to 450": [0.3, 0.002, 0.0, 0.03, 0.2], "450 to 500": [0.6, 0.0, 0.0, 0.02, 0.1]}}, "dielectric_response": {"method": "Perturbation theory in r²SCAN+rVV10 by our DFT code, on one shifted k-point, with the ions' part from the harmonic modes at Γ. One soft mode can dominate that part in a cell, so these are medians over cells 1, 3 and 6.", "known_error": "These weren't checked against measurements, and defect levels in a quenched cell's gap can inflate them. In 99 chalcogenide cells the electronic constant was a median 6% above that of a method in VASP, and the static one 9%. In cells 1, 3 and 6, the program warned that the k-points may be too few for this response.", "electronic_dielectric_constant": 13.5, "static_dielectric_constant": 25.2, "mean_born_charges_e": {"Sb": 2.81, "Si": 2.03, "Te": -0.72}}, "run_times": ["r²SCAN+rVV10 relaxation, perturbation theory with a field and Allen–Feldman sums in our DFT code, 4 runs (97 to 102 atoms): 2,604 to 3,341 s each on 16 vCPUs (AMD EPYC).", "r²SCAN+rVV10 relaxation, perturbation theory and Allen–Feldman sums in our DFT code, 3 runs (98 to 102 atoms): 2,680 to 3,495 s each on 16 vCPUs (AMD EPYC)."]}